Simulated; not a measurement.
{"formula": "Ni3GeP", "space_group": "Cm", "property": "optical response and colour of a metal", "method": {"name": "r²SCAN", "program": "dft", "known_error": "In our tests on 21 metals, its reflectance near 633 nm missed the measured one by 4 percentage points in the median, but by 19 to 28 in copper, TiN and AuAl₂, and in an earlier test by 38 in VN."}, "notes": ["The spectrum is that of independent particles, without local fields or spin–orbit coupling. The free electrons' damping isn't calculated, but taken as 0.1 eV. The transitions between bands are smeared by 0.1 eV, and their lifetimes, which would smooth peaks and dips, are left out.", "A reflectance is a flat surface's at normal incidence, and the colour is that of its mirror reflection in daylight. They and ε are means over polarisations. The film is free-standing and has that mean ε, and the sunlight is AM1.5G. The sphere is far smaller than the wavelength, and a value for a range is a mean over photon energy.", "The lowest plasmon is taken as the first energy at which ε₁ rises through zero with an ε₂ under 2, or under 5 if that zero is sharp. The strongest peak of energy loss can lie far higher. Over 8 eV ε₁ often grazes zero, so the plasmon can be many eV wide, and another zero could have counted. Its energy hasn't been tested against measurement."], "structure": {"cell": {"a": 12, "b": 3.348, "c": 6.028, "beta": 94.73}, "sites": [["Ni", "2a", 0, 0, 0], ["Ni", "2a", 0.0218, 0, 0.4273], ["Ni", "2a", 0.207, 0, 0.2802], ["Ni", "2a", 0.3255, 0, 0.9232], ["Ni", "2a", 0.6574, 0, 0.8846], ["Ni", "2a", 0.8176, 0, 0.5887], ["Ge", "2a", 0.4694, 0, 0.6825], ["Ge", "2a", 0.8409, 0, 0.2015], ["P", "2a", 0.19, 0, 0.6465], ["P", "2a", 0.5767, 0, 0.2056]], "relaxed_in": "r²SCAN", "starting_structure": "a calculated one from the Alexandria database"}, "values": {"unscreened_plasma_energy_of_free_electrons_eV": 3.67, "least_unscreened_plasma_energy_over_polarisations_eV": 3.01, "polarisation_of_plasmon_and_onset": "in the direction in which the crystal conducts best", "lowest_plasmon_eV": 20.07, "interband_onset_eV": null, "reflectance_percent": {"450 nm": 46, "550 nm": 53, "633 nm": 57, "650 nm": 57}, "permittivity_at_633_nm": {"ε1": -3.1, "ε2": 20}, "interband_ε2": {"0.5 eV": 79, "0.75 eV": 55, "1 eV": 39, "1.25 eV": 32, "1.5 eV": 24, "2 eV": 19, "3 eV": 12, "5 eV": 11}, "plasmonic_quality_−ε1/ε2_at_633_nm": 0.16, "colour_CIELAB": {"L*": 78, "a*": 1, "b*": 7, "C*": 7}, "sunlight_absorbed_by_an_opaque_piece_percent": 41, "daylight_through_a_10_nm_film_percent": 27, "width_of_hyperbolic_range_eV": 0.0, "absorption_of_a_small_sphere_in_water_um2_per_um3": {"400 to 700 nm": 17, "700 to 1350 nm": 5.1}, "mean_interband_ε2_from_800_to_2500_nm": 43}, "ground_state": {"method": "r²SCAN", "program": "dft", "energy_above_hull_meV_per_atom": 88, "magnetic_order": "none"}, "notes_on_the_results": {"notes": ["The free electrons' plasma energy is 3.67 eV (4.3 along b, 3.6 at 20° from a and 3.0 at 15° from c). The plasmon is given for light polarised in the direction in which the crystal conducts best. That polarisation's ε₁ first rises through zero at 2.63 eV, but with an ε₂ of 12 that is too damped to count as a plasmon. The lowest zero that is sharp, or has little loss, is the plasmon at 20.07 eV.", "For light polarised in the direction in which the crystal conducts best, the ε₂ of the transitions between bands is already over 1 at 0.3 eV, the lowest energy that is looked at, so no onset is given. A clear window, in which it stays under 1 just above the plasmon, is looked for only where the plasmon lies under 5 eV.", "At 633 nm, by axis, ε is −6.4 + 20i at 29° from c, −3.9 + 19i along b and 0.89 + 21i at 25° from a. Depending on the polarisation, the reflectance runs from 54 to 60%, a contrast of 6 points.", "The absorption of a small sphere of it in water has no strong, clear peak between 0.5 and 5 eV, but rises to 42 μm² per μm³ by 5 eV. The sphere's plasmon needs ε₁ near −3.5 and a small ε₂.", "From 2.53 eV to 3.33 eV, ε₁ is negative for one polarisation and positive for another, and that is the widest of several such stretches. But to count as hyperbolic it has to be larger in size than ε₂ in both, and no such range is 0.05 eV wide. Within that stretch it comes nearest at 2.78 eV, where ε is −1.1 + 13i at 17° from c and 1.0 + 12i at 13° from a."]}, "run_times": {"this_property": ["r²SCAN single point with independent-particle optics (10 atoms, 540 k-points, 270-point k-mesh for the optics, 145 bands, k·p interpolation between the k-points): 94 s on 16 vCPUs (Intel Xeon)."]}}